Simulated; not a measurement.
{"series": "Exchange of hydroxide, oxide or water for C₂H₄O₂, to give Ge(IV) with 2 × acetate, at a net charge of q", "what_changes": "the net charge q, by protons", "about": "These values are gathered from the members' own records, and the series may have further members that aren't given here. A pair of members is compared in the methods that have both. The methods disagree on it if two put it in opposite orders, each by more than any stated margin, and it's otherwise too close to tell if one is within that margin. Signs are counted likewise. A percentage is null where the mean size is within the margin. Agreement between methods doesn't show that they're right.", "quantities": [{"quantity": "log₁₀ K of exchange, with 12 outer waters", "methods_and_checks": ["Single points in def2-TZVPD and SMD water, with any CCSD(T) in a local approximation (DLPNO) and near its basis limit, on B3LYP-D4's structures and vibrations of the lowest forms that a learned potential proposed, at 25 °C. Any CCSD(T) has ωB97M-V's outer waters. All methods share their arrangements, which scatter by about 6 kJ/mol a solute, so small differences between members may be chance. We found too few measured constants of this sort to check it. As a rough guide, this is the check of our binding constants. Against 553 binding constants that were measured, or follow from measured constants, ωB97M-V's values with 12 outer waters were 2.5 powers of ten off on average (50% of their mean size), with a mean error of +1.8."], "members": [{"member": "q = 0", "note": "[Ge(C₂H₃O₂)(OH)₃(H₂O)] + C₂H₄O₂ ⇌ [Ge(C₂H₃O₂)(C₂H₄O₂)(OH)₃] + H₂O.", "ωB97M-V": -1.3, "PBE0-D3(BJ)": -2.8, "r²SCAN-D4": -3.0, "CCSD(T)": -1.8}, {"member": "q = −1", "note": "[Ge(C₂H₃O₂)(OH)₄]⁻ + C₂H₄O₂ ⇌ [Ge(C₂H₃O₂)₂(OH)₃]⁻ + H₂O.", "ωB97M-V": 1.0, "PBE0-D3(BJ)": 0.1, "r²SCAN-D4": 0.1, "CCSD(T)": 0.9}, {"member": "q = −2", "note": "[Ge(C₂H₃O₂)(OH)₅]²⁻ + C₂H₄O₂ ⇌ [Ge(C₂H₃O₂)₂(OH)₄]²⁻ + H₂O.", "ωB97M-V": 2.0, "PBE0-D3(BJ)": 1.5, "r²SCAN-D4": 1.3, "CCSD(T)": 2.2}], "agreement": {"margin": 0.5, "all methods": {"on_each_member's_sign": {"agree": 2, "disagree": 0, "too_close_to_tell": 1}, "on_each_pair's_order": {"agree": 3, "disagree": 0}}, "PBE0-D3(BJ) against ωB97M-V": {"on_each_member's_sign": {"agree": 2, "disagree": 0, "too_close_to_tell": 1}, "on_each_pair's_order": {"agree": 3, "disagree": 0}, "mean_difference": -0.967, "mean_absolute_difference_as_percent_of_the_mean_size": 67.4, "mean_absolute_difference_in_changes_between_members_as_percent_of_their_mean_size": 30.3}, "r²SCAN-D4 against ωB97M-V": {"on_each_member's_sign": {"agree": 2, "disagree": 0, "too_close_to_tell": 1}, "on_each_pair's_order": {"agree": 3, "disagree": 0}, "mean_difference": -1.1, "mean_absolute_difference_as_percent_of_the_mean_size": 76.7, "mean_absolute_difference_in_changes_between_members_as_percent_of_their_mean_size": 30.3}, "CCSD(T) against ωB97M-V": {"on_each_member's_sign": {"agree": 3, "disagree": 0}, "on_each_pair's_order": {"agree": 3, "disagree": 0}, "mean_difference": -0.133, "mean_absolute_difference_as_percent_of_the_mean_size": 18.6, "mean_absolute_difference_in_changes_between_members_as_percent_of_their_mean_size": 21.2}}}, {"quantity": "log₁₀ K of exchange, with no outer waters", "methods_and_checks": ["Single points in def2-TZVPD and SMD water, with any CCSD(T) in a local approximation (DLPNO) and near its basis limit, on B3LYP-D4's structures and vibrations of the lowest forms that a learned potential proposed, at 25 °C. Each species' form was chosen by ωB97M-V, allowing for outer waters, and so needn't be its lowest without them, or in another method. We found too few measured constants of this sort to check it. As a rough guide, this is the check of our binding constants. Against 553 binding constants that were measured, or follow from measured constants, ωB97M-V's values with no outer waters were 9.3 powers of ten off on average (185% of their mean size), with a mean error of +9.3."], "members": [{"member": "q = 0", "note": "[Ge(C₂H₃O₂)(OH)₃(H₂O)] + C₂H₄O₂ ⇌ [Ge(C₂H₃O₂)(C₂H₄O₂)(OH)₃] + H₂O.", "ωB97M-V": -0.1, "PBE0-D3(BJ)": 0.5, "r²SCAN-D4": 0.4, "LC-ωPBE-D3(BJ)": 0.1, "CCSD(T)": -0.6}, {"member": "q = −1", "note": "[Ge(C₂H₃O₂)(OH)₄]⁻ + C₂H₄O₂ ⇌ [Ge(C₂H₃O₂)₂(OH)₃]⁻ + H₂O.", "ωB97M-V": -0.3, "PBE0-D3(BJ)": -0.6, "r²SCAN-D4": -0.4, "LC-ωPBE-D3(BJ)": -0.4, "CCSD(T)": -0.4}, {"member": "q = −2", "note": "[Ge(C₂H₃O₂)(OH)₅]²⁻ + C₂H₄O₂ ⇌ [Ge(C₂H₃O₂)₂(OH)₄]²⁻ + H₂O.", "ωB97M-V": 3.8, "PBE0-D3(BJ)": 4.1, "r²SCAN-D4": 4.1, "LC-ωPBE-D3(BJ)": 3.9, "CCSD(T)": 4.0}], "agreement": {"margin": 0.5, "all methods": {"on_each_member's_sign": {"agree": 1, "disagree": 0, "too_close_to_tell": 2}, "on_each_pair's_order": {"agree": 2, "disagree": 0, "too_close_to_tell": 1}}, "PBE0-D3(BJ) against ωB97M-V": {"on_each_member's_sign": {"agree": 1, "disagree": 0, "too_close_to_tell": 2}, "on_each_pair's_order": {"agree": 2, "disagree": 0, "too_close_to_tell": 1}, "mean_difference": 0.2, "mean_absolute_difference_as_percent_of_the_mean_size": 28.6, "mean_absolute_difference_in_changes_between_members_as_percent_of_their_mean_size": 22.0}, "r²SCAN-D4 against ωB97M-V": {"on_each_member's_sign": {"agree": 1, "disagree": 0, "too_close_to_tell": 2}, "on_each_pair's_order": {"agree": 2, "disagree": 0, "too_close_to_tell": 1}, "mean_difference": 0.233, "mean_absolute_difference_as_percent_of_the_mean_size": 21.4, "mean_absolute_difference_in_changes_between_members_as_percent_of_their_mean_size": 14.6}, "LC-ωPBE-D3(BJ) against ωB97M-V": {"on_each_member's_sign": {"agree": 1, "disagree": 0, "too_close_to_tell": 2}, "on_each_pair's_order": {"agree": 2, "disagree": 0, "too_close_to_tell": 1}, "mean_difference": 0.0667, "mean_absolute_difference_as_percent_of_the_mean_size": 9.5, "mean_absolute_difference_in_changes_between_members_as_percent_of_their_mean_size": 7.3}, "CCSD(T) against ωB97M-V": {"on_each_member's_sign": {"agree": 1, "disagree": 0, "too_close_to_tell": 2}, "on_each_pair's_order": {"agree": 2, "disagree": 0, "too_close_to_tell": 1}, "mean_difference": -0.133, "mean_absolute_difference_as_percent_of_the_mean_size": 19.0, "mean_absolute_difference_in_changes_between_members_as_percent_of_their_mean_size": 17.1}}}, {"quantity": "the product's shortest bond from the centre to that ligand, in Å", "methods_and_checks": ["B3LYP-D4 in C-PCM water, with no outer waters. Each species' form was chosen by ωB97M-V, allowing for outer waters, and so needn't be its lowest without them, or in another method."], "members": [{"member": "q = 0", "note": "In [Ge(C₂H₃O₂)(C₂H₄O₂)(OH)₃].", "B3LYP-D4": 1.89}, {"member": "q = −1", "note": "In [Ge(C₂H₃O₂)₂(OH)₃]⁻.", "B3LYP-D4": 1.918}, {"member": "q = −2", "note": "In [Ge(C₂H₃O₂)₂(OH)₄]²⁻.", "B3LYP-D4": 2.095}]}]}